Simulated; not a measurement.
{"material": "amorphous B₇₉H₁₄C₇ at 1.928 g/cm³", "family": "covalent amorphous films", "design": {"base": "B", "second": "H", "second_percent": 14, "third": "C", "third_percent": 7, "fourth": null, "fourth_percent": 0, "packing": 82}, "nominal_atomic_percent": {"B": 79.0, "C": 7.0, "H": 14.0}, "method": "One cell of this glass, which learned potentials quenched from the melt and DFT then relaxed. One cell's values scatter about the glass's. Springs hindered gas molecules from forming while it was hot, and where there is Si they also hinder any O from bonding to C or H. The density is an input. So fast a quench leaves far more dangling bonds than a real film has, and the composition may really crystallise or unmix. VASP then calculated the cells in r²SCAN+rVV10 at one k-point, without spin. A cell counts as relaxed if no force is over 0.15 eV/Å. A learned potential proposes how the ions follow a strain or a field, and directions in which it slides are pinned. That can leave one cell's modulus a fifth too high. The moduli are Voigt's averages, an upper bound. Neighbours are counted within 0.4 Å of the sum of their covalent radii but not across four-membered rings, and their means are over the atoms other than hydrogen. The mean bond length averages each kind of bond's median, and leaves out bonds to hydrogen. The formation energy is from the elements' crystals and molecules, whose runs had their own cutoff and k-meshes, with no correction. The electrons' responses are plain r²SCAN's. The spectrum is of independent electrons on a finer mesh, with the empty bands raised by HSE06's shift. The index is at 633 nm, from ε∞ in a finite field, with that spectrum's dispersion. A defect's absorption can pull a cell's index below √ε∞.", "check_against_measurements": {"summary": "Against measurements on deposited films, at their measured densities, this method's mean error, and its root-mean-square error in a change, were: Young's modulus 15% high and 31% (9 cases, and 4 with no value); index 31% high and 76% (10 cases, and 7 with no value); dielectric constant κ 4% low and 23% (13 cases, and 1 with no value). Over amorphous materials of all sorts, they were 1% high and 2% for 50 bond lengths, and 1% high and 13% for 53 coordination numbers. The index did no better than predicting no change. No formation energy or thermal conductivity was compared.", "properties": {"Young's modulus": {"bar": "missed, with an error in a change of 31%, against a bar of 22% and 143% for predicting no change", "least_change_taken_as_resolved": "37%"}, "dielectric constant κ": {"bar": "missed, with an error in a change of 23%, against a bar of 15% and 40% for predicting no change", "least_change_taken_as_resolved": "27%"}, "mean bond length": {"bar": "missed, with an error in a change of 2.7% among films, against a bar of 2% and 22% for predicting no change", "least_change_taken_as_resolved": "4%"}, "mean coordination number": {"bar": "missed, with an error in a change of 13% (15% among films), against a bar of 10% and 69% for predicting no change", "least_change_taken_as_resolved": "17%"}}, "failed": {"refractive index": "an error in a change of 76%, against a bar of 3.5% and 18% for predicting no change"}}, "atoms_in_the_cell": {"B": 90, "C": 8, "H": 16}, "density_g_per_cm3": 1.928, "mean_coordination": 5.786, "mean_bond_length_angstrom": 1.772, "formation_energy_ev_per_atom": 0.186, "pressure_gpa": -0.987, "failures": ["It gave no elastic constants. The learned potential, which proposes the ions' moves, kept sliding into other minima."], "structure_from_the_learned_potential": {"cubic_cell_side_angstrom": 9.777, "positions_angstrom": {"B": [[9.367, 8.682, 7.113], [5.399, 6.018, 8.459], [2.102, 1.911, 5.302], [3.356, 7.911, 4.809], [2.287, 3.481, 3.921], [8.383, 4.634, 4.45], [1.173, 2.346, 1.294], [4.688, 8.828, 9.53], [7.21, 6.63, 8.94], [8.826, 5.981, 9.338], [1.853, 6.959, 4.946], [2.433, 3.977, 7.164], [1.299, 9.351, 6.449], [0.684, 9.692, 7.932], [8.279, 1.822, 5.162], [3.241, 6.38, 8.644], [2.404, 1.077, 3.908], [0.377, 7.859, 5.716], [9.419, 7.728, 1.288], [4.862, 6.457, 1.336], [2.544, 7.009, 2.136], [8.732, 4.352, 0.327], [0.539, 7.98, 8.497], [9.531, 6.958, 6.997], [0.945, 4.638, 3.024], [5.767, 8.614, 2.213], [6.912, 3.807, 0.187], [1.203, 1.414, 6.73], [4.049, 4.504, 6.405], [9.222, 4.606, 8.411], [0.094, 3.778, 1.561], [2.848, 1.175, 9.596], [0.312, 1.426, 8.587], [7.254, 8.008, 4.492], [2.779, 2.189, 6.872], [8.933, 2.505, 6.636], [8.836, 7.713, 4.564], [3.085, 9.329, 3.734], [9.374, 6.978, 2.912], [2.524, 4.878, 9.34], [2.436, 2.234, 2.568], [9.631, 4.013, 5.817], [7.947, 6.596, 2.119], [1.406, 9.371, 3.228], [9.41, 2.12, 2.092], [3.797, 4.752, 8.144], [3.397, 9.544, 0.769], [5.342, 4.418, 9.2], [2.018, 7.204, 7.674], [1.867, 8.79, 4.929], [3.801, 1.39, 8.07], [0.576, 3.564, 4.369], [6.609, 5.993, 7.227], [0.597, 7.958, 3.982], [3.113, 6.174, 0.753], [7.917, 3.598, 5.723], [3.05, 3.444, 5.549], [3.812, 7.842, 3.12], [5.939, 5.803, 0.235], [5.514, 4.579, 7.426], [6.086, 0.261, 9.411], [0.292, 2.242, 5.443], [9.185, 3.662, 3.133], [4.523, 7.112, 9.559], [6.343, 3.283, 8.32], [3.979, 1.337, 1.174], [3.042, 6.433, 3.779], [4.968, 0.047, 8.036], [5.567, 1.664, 0.534], [1.534, 6.357, 9.29], [2.098, 3.818, 1.962], [1.175, 4.401, 8.314], [0.942, 4.971, 6.66], [1.342, 6.361, 3.288], [5.479, 1.735, 8.556], [8.067, 3.314, 8.699], [8.003, 6.302, 3.898], [7.338, 4.31, 7.166], [9.417, 2.127, 3.841], [1.045, 7.886, 2.265], [5.217, 0.048, 1.18], [7.585, 5.672, 0.755], [8.309, 5.924, 7.661], [7.726, 3.071, 4.023], [2.634, 8.721, 2.08], [3.274, 9.53, 8.676], [4.131, 2.316, 9.554], [6.672, 7.284, 3.107], [1.63, 2.648, 8.149], [0.963, 1.203, 2.769]], "C": [[1.283, 6.518, 6.395], [2.021, 8.781, 7.918], [5.21, 7.266, 2.558], [1.429, 1.858, 9.581], [8.693, 1.994, 8.13], [3.16, 4.529, 0.994], [0.197, 7.036, 9.728], [3.933, 3.852, 9.701]], "H": [[3.673, 5.442, 3.864], [4.13, 7.879, 5.708], [3.69, 1.928, 2.28], [8.815, 8.752, 1.161], [8.254, 9.067, 6.999], [7.218, 9.705, 9.379], [7.182, 7.806, 9.056], [5.341, 9.311, 7.033], [7.969, 1.185, 8.063], [8.501, 1.592, 1.535], [6.451, 6.687, 6.274], [4.004, 5.591, 5.93], [6.55, 8.466, 5.327], [6.718, 2.85, 3.433], [7.708, 0.793, 5.301], [6.41, 2.704, 0.992]]}}, "structure_relaxed_by_dft": {"cubic_cell_side_angstrom": 9.777, "positions_angstrom": {"B": [[9.331, 8.666, 7.145], [5.312, 5.999, 8.428], [2.039, 1.626, 5.451], [3.339, 7.828, 4.821], [2.248, 3.583, 3.826], [8.313, 4.652, 4.41], [1.138, 2.343, 1.306], [4.677, 8.825, 9.557], [7.223, 6.677, 8.83], [8.924, 6.057, 9.254], [1.832, 6.916, 4.978], [2.377, 4.032, 7.005], [1.363, 9.337, 6.419], [0.675, 9.716, 7.856], [8.292, 1.814, 5.151], [3.324, 6.37, 8.595], [2.468, 1.002, 3.98], [0.404, 7.864, 5.719], [9.462, 7.797, 1.279], [4.975, 6.604, 1.338], [2.503, 6.954, 2.16], [8.783, 4.465, 0.294], [0.541, 8.147, 8.539], [9.243, 6.981, 6.721], [0.889, 4.649, 3.003], [5.973, 8.594, 2.304], [7.007, 4.184, 0.066], [1.151, 1.376, 6.84], [4.034, 4.382, 6.32], [9.334, 4.67, 8.41], [0.081, 3.789, 1.537], [2.821, 1.163, 9.651], [0.33, 1.443, 8.57], [7.261, 8.064, 4.518], [2.787, 2.193, 6.886], [8.917, 2.532, 6.6], [8.827, 7.677, 4.639], [3.122, 9.268, 3.713], [9.366, 6.996, 2.945], [2.629, 4.821, 9.304], [2.438, 2.237, 2.576], [9.617, 3.996, 5.84], [7.982, 6.766, 2.045], [1.421, 9.354, 3.226], [9.378, 2.133, 2.111], [3.691, 4.85, 7.926], [3.378, 9.496, 0.803], [5.357, 4.42, 9.277], [2.13, 7.219, 7.605], [1.879, 8.756, 4.926], [3.78, 1.432, 8.15], [0.506, 3.629, 4.36], [6.523, 5.968, 7.197], [0.567, 7.989, 3.992], [3.205, 6.153, 0.795], [7.868, 3.585, 5.71], [2.892, 3.348, 5.493], [3.81, 7.754, 3.127], [6.009, 5.893, 0.175], [5.438, 4.531, 7.506], [6.06, 0.24, 9.479], [0.306, 2.241, 5.436], [9.144, 3.654, 3.096], [4.538, 7.106, 9.604], [6.353, 3.267, 8.408], [3.944, 1.287, 1.247], [2.981, 6.379, 3.799], [4.964, 0.078, 8.081], [5.563, 1.618, 0.687], [1.714, 6.341, 9.512], [2.035, 3.822, 1.915], [1.264, 4.346, 8.322], [0.901, 4.975, 6.686], [1.3, 6.33, 3.277], [5.488, 1.751, 8.67], [8.121, 3.414, 8.635], [8.001, 6.308, 3.856], [7.152, 4.288, 7.08], [9.415, 2.144, 3.838], [1.039, 7.886, 2.261], [5.191, 9.753, 1.248], [7.647, 5.848, 0.68], [8.255, 5.902, 7.572], [7.706, 3.061, 3.993], [2.643, 8.672, 2.091], [3.261, 9.54, 8.702], [4.146, 2.301, 9.665], [6.703, 7.308, 3.136], [1.7, 2.654, 8.199], [0.964, 1.201, 2.819]], "C": [[1.242, 6.529, 6.453], [2.048, 8.773, 7.893], [5.207, 7.262, 2.613], [1.384, 1.802, 9.64], [8.72, 2.063, 8.114], [3.157, 4.538, 1.021], [0.344, 7.065, 9.621], [4.018, 3.84, 0.08]], "H": [[3.53, 5.315, 3.866], [4.139, 7.802, 5.699], [3.709, 1.953, 2.356], [8.931, 8.851, 1.063], [8.267, 9.169, 6.998], [7.205, 9.712, 9.438], [7.174, 7.854, 8.905], [5.342, 9.364, 7.064], [7.98, 1.257, 8.058], [8.483, 1.551, 1.589], [6.319, 6.611, 6.222], [4.239, 5.355, 5.652], [6.519, 8.463, 5.36], [6.733, 2.791, 3.368], [7.707, 0.786, 5.23], [6.313, 2.375, 1.258]]}}, "run_times": ["melt and quenches on learned NEPs in LAMMPS, and an anneal on PET-MAD-S 1.6, 6 runs (110 to 114 atoms): 3,491 to 8,205 s each on 4 vCPUs (AMD EPYC, Intel Xeon).", "r²SCAN+rVV10 relaxation in VASP, 6 runs (110 to 114 atoms): 528 to 1,628 s each on 16 vCPUs (AMD EPYC, Intel Xeon).", "r²SCAN response to a field in VASP, 4 runs (110 to 114 atoms): 520 to 1,896 s each on 16 vCPUs (AMD EPYC, Intel Xeon).", "r²SCAN+rVV10 force constants in VASP, 3 runs (110 to 114 atoms): 447 to 524 s each on 16 vCPUs (AMD EPYC, Intel Xeon).", "r²SCAN+rVV10 elastic constants in VASP, 5 runs (110 to 114 atoms): 526 to 1,509 s each on 16 vCPUs (AMD EPYC, Intel Xeon).", "HSE06 levels in VASP, 4 runs (110 to 114 atoms): 58 to 161 s each on 16 vCPUs (AMD EPYC).", "r²SCAN optical spectrum in VASP, 4 runs (110 to 114 atoms): 211 to 456 s each on 16 vCPUs (AMD EPYC, Intel Xeon).", "a step, with no result: 3,295 s on 16 vCPUs (AMD EPYC).", "r²SCAN+rVV10 elastic constants in VASP, with no result: 338 s on 16 vCPUs (AMD EPYC)."]}